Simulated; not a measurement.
{"formula": "C4H10Cl4HfSe2", "space_group": "P2_1", "property": "relaxed structure and formation energy", "method": {"name": "r²SCAN+rVV10", "program": "dft", "known_error": "On molecular and organic crystals with hydrogen in our tests, none with a Hubbard U, it put 14 formation energies 0.1 eV per atom below their measured enthalpies, and made volumes 5% too small, on average. Its competing phases and elements may have used any of our builds. Put on one zero, their energies agreed within 0.13 meV per atom in nine of ten, but about one magnetic run in fifty ended in another state."}, "notes": ["The values with spin–orbit coupling rest on a further run, with no atom moved. All the others leave it out.", "The hull is built from a list of measured and predicted phases of these elements, in the same method. Most of those were relaxed by a learned potential and then loosely by DFT, which in a few left the potential's cell as it was.", "In our tests the cohesive energies of 22 transition metals missed by 0.4 eV per atom on average, and a compound carries its elements' errors in proportion.", "The formation energy leaves out zero-point energy, which matters with so much hydrogen.", "The cohesive energy is relative to free atoms, and not to free molecules.", "An organic compound can lie far above the hull and still keep, since its bonds change only over high barriers.", "The groups are judged by their atoms' distances, and leave out bonds to metals.", "A label such as C1 counts that element's sites, in the structure's order.", "Our list of phases has no other structure of this formula, so none was compared.", "In a crystal of molecules, the gap in r²SCAN+rVV10 was typically 35 to 45% narrower than by G₀W₀ in our tests."], "structure": {"cell": {"a": 7.407, "b": 11.528, "c": 8.067, "beta": 116.03}, "sites": [["Hf", "2a", 0.1816, -0.0008, 0.2578], ["C", "2a", 0.0253, 0.0882, 0.7456], ["C", "2a", 0.3083, 0.3542, 0.6537], ["C", "2a", 0.3994, 0.8813, 0.9517], ["C", "2a", 0.449, 0.0077, 0.9503], ["H", "2a", 0.0582, 0.1225, 0.6362], ["H", "2a", -0.0116, -0.0035, 0.7265], ["H", "2a", 0.0973, 0.6364, 0.2472], ["H", "2a", 0.2198, 0.3063, 0.7081], ["H", "2a", 0.2474, 0.8602, 0.8508], ["H", "2a", 0.2762, 0.4465, 0.6462], ["H", "2a", 0.2822, 0.3211, 0.5186], ["H", "2a", 0.4049, 0.5312, 0.9398], ["H", "2a", 0.4489, 0.0313, 0.819], ["H", "2a", 0.504, 0.8274, 0.9235], ["Se", "2a", 0.2584, 0.1136, 0.981], ["Se", "2a", 0.4096, 0.825, 0.1846], ["Cl", "2a", 0.0361, 0.6504, 0.7443], ["Cl", "2a", 0.0772, 0.3957, 0.9939], ["Cl", "2a", 0.1996, 0.8725, 0.4938], ["Cl", "2a", 0.4891, 0.0998, 0.442]], "relaxed_in": "r²SCAN+rVV10", "before_relaxation": {"source": "a measured one from the Crystallography Open Database", "space_group": "P2_1", "cell": {"a": 7.486, "b": 11.565, "c": 8.126, "beta": 116.5}, "sites": [["Hf", "2a", 0.1827, 0, 0.2585], ["C", "2a", 0.029, 0.0871, 0.754], ["C", "2a", 0.311, 0.3531, 0.649], ["C", "2a", 0.398, 0.8841, 0.956], ["C", "2a", 0.449, 0.0051, 0.956], ["H", "2a", 0.0079, 0.1524, 0.6762], ["H", "2a", 0.0511, 0.0207, 0.6967], ["H", "2a", 0.0855, 0.5753, 0.2263], ["H", "2a", 0.2328, 0.2932, 0.6651], ["H", "2a", 0.2659, 0.8726, 0.8619], ["H", "2a", 0.2706, 0.4255, 0.6774], ["H", "2a", 0.2911, 0.3536, 0.5255], ["H", "2a", 0.4226, 0.518, 0.9452], ["H", "2a", 0.4525, 0.0219, 0.8428], ["H", "2a", 0.4881, 0.8391, 0.929], ["Se", "2a", 0.2562, 0.1136, 0.9838], ["Se", "2a", 0.4086, 0.8268, 0.1869], ["Cl", "2a", 0.0318, 0.6503, 0.7422], ["Cl", "2a", 0.0732, 0.3962, 0.9906], ["Cl", "2a", 0.2016, 0.8754, 0.4941], ["Cl", "2a", 0.4879, 0.0997, 0.4428]]}}, "values": {"formation_energy_eV_per_atom": -0.617, "energy_above_hull_meV_per_atom": 53, "cohesive_energy_eV_per_atom": 4.02, "band_gap_eV": 3.76, "gap_is_direct": true, "least_direct_gap_eV": 3.76, "density_g_per_cm3": 2.88, "volume_Å3_per_atom": 14.74, "magnetic_order": "none", "formation_energy_with_spin_orbit_eV_per_atom": -0.616, "band_gap_with_spin_orbit_eV": 3.72, "least_direct_gap_with_spin_orbit_eV": 3.72, "covalent_groups_of_non_metals_per_formula_unit": {"C4H10Se2": 1}, "dimensions_of_bonding": 0, "is_polar": true, "nearest_neighbours_Å": {"C–H": 1.09, "C–Se": 1.95, "Hf–Cl": 2.36}, "neighbours": {"Hf": "4 Cl at 2.36 to 2.41 Å and 2 Se at 2.85 and 2.86 Å [HfCl₄Se₂ octahedron, angles 78 to 105°]", "C1 and C2": "3 H at 1.09 Å and 1 Se at 1.95 Å", "C3 and C4": "2 H at 1.09 Å (108° apart), 1 C at 1.50 Å and 1 Se at 1.96 Å (C–C–Se 114 to 115°)", "H1, H2, H3, H4, H5, H6, H7, H8, H9 and H10": "1 C at 1.09 Å", "Se1 and Se2": "2 C at 1.95 to 1.96 Å (99° apart) and 1 Hf at 2.85 to 2.86 Å", "Cl1, Cl2, Cl3 and Cl4": "1 Hf at 2.36 to 2.41 Å"}, "lowest_mixture_of_other_formulas": [{"formula": "CH4", "space_group": "I-43m", "share_of_atoms": 0.595, "formation_energy_eV_per_atom": -0.258, "structure_is_from": "the Materials Project"}, {"formula": "HfCl4", "space_group": "P2/c", "share_of_atoms": 0.238, "formation_energy_eV_per_atom": -2.168, "structure_is_from": "the Materials Project"}, {"formula": "Se", "share_of_atoms": 0.095}, {"formula": "C", "share_of_atoms": 0.071}], "energy_above_that_mixture_meV_per_atom": 53}, "measured": ["Measured at 120 K: a = 7.486 Å, b = 11.565 Å, c = 8.126 Å and β = 116.50° (Hart et al., Journal of the Chemical Society Dalton Transactions, 2002; COD 7702797). The relaxed volume is 1.7% smaller. In the measured cell, the relaxed fractional coordinates put every atom but H within 0.07 Å of its measured place, and every H within 0.73 Å. A measured place of H is often rough, above all where it was found with X-rays, which hardly see H and put it too near the atom that it is bonded to.", "Measured: volume 14.99 Å³/atom (120 K, diffraction)."], "notes_on_the_results": {"notes": ["DFT reaches this structure both by itself and after a learned potential has taken the relaxation's first steps. No distortion of lower symmetry was looked for, except any that an order of spins or orbitals brings, so the crystal may be unstable against one.", "The strongest bonds, judged by their lengths, form separate HfC₄H₁₀Se₂Cl₄ groups, and the shortest contact between those is H–H at 2.38 Å. Between atoms other than H it is C–Cl at 3.32 Å.", "The formation energy is relative to hcp Hf, graphite, H₂ molecules, trigonal Se and Cl₂ molecules.", "No moments survive from a start with parallel spins.", "The band gap is direct, at Γ."]}, "run_times": {"relaxation_and_ground_state": ["The learned potential PET-MAD, first guess at the structure, which DFT may not use (42 atoms): 30 s on 4 vCPUs (AMD EPYC).", "r²SCAN+rVV10 single point, 3 runs (42 atoms): from 6 s (12 k-points) to 22 s (20 k-points, spin-polarised) on 16 vCPUs (AMD EPYC), summing to 48 s.", "r²SCAN+rVV10 relaxation, 3 runs (42 atoms): from 26 s (72 k-points, 2 steps) to 53 s (20 k-points, 10 steps) on 16 vCPUs (AMD EPYC), summing to 1.8 min.", "r²SCAN+rVV10 single point with band energies, 2 runs (42 atoms, 20 k-points): 11 s (bands at 5 k-points) and 34 s (bands at 68 k-points) on 16 vCPUs (AMD EPYC).", "r²SCAN+rVV10+SOC single point with band energies (42 atoms, 12 k-points, bands at 12 k-points): 32 s on 16 vCPUs (AMD EPYC).", "Together these used 64 vCPU-minutes."]}}